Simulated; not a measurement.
{"formula": "Sr3Zn8", "space_group": "Immm", "property": "orbital make-up of the electronic states", "method": {"name": "r²SCAN, with Löwdin's projections of the states", "program": "our DFT code", "known_error": "In our tests on 61 crystals, our DFT code and VASP agreed within 0.05 eV on a centre and 1 point on a share nine times in ten, but another choice of orbitals often changes a share by 10 to 60% of itself, and typically moves a centre by 0.1 eV, or by 0.3 for an early metal's d and 0.7 for a metal's p."}, "notes": ["Our DFT code projects the states on free atoms' orbitals, made orthogonal by Löwdin's method, and our own script averages over energy, so counts and shares are approximate.", "A shell's centre is the mean energy of the middle 80% of its filled states, over all its element's atoms, and its marks are the means around their 10% and 90% points. Its count includes its share of the bonds, so a formally empty shell has one too.", "In our tests against measurement (in arXiv:1505.05245 and arXiv:2007.11150), r²SCAN put the d states of Zn and Cd 1.6 to 3.2 eV too high.", "Energies are from the Fermi level, and states are counted down to −17 eV. A shell may have gaps between its marks, so its centre is a mean and needn't be a level. Weight in a distant band can pull a mark far out, and the centre too.", "Densities of states are of both spins, and are converged to about 5%, except beside narrow peaks and in dips. Those at the Fermi level are averaged over about 0.1 eV, so beside a steep edge they take in its tail.", "The empty d shell of Sr is projected on for the shares, and not for the counts.", "The d shell of Sr is wide enough to take in part of the neighbours' states, so its weight at the Fermi level can be too high."], "caution": "Some of these results are doubtful; see the notes after them.", "structure": {"cell": {"a": 4.365, "b": 4.416, "c": 26.056}, "sites": [["Sr", "2a", 0, 0, 0], ["Sr", "4j", 0.5, 0, 0.3493], ["Zn", "4i", 0, 0, 0.2494], ["Zn", "4i", 0, 0, 0.4498], ["Zn", "4j", 0.5, 0, 0.1006], ["Zn", "4j", 0.5, 0, 0.1993]], "relaxed_in": "r²SCAN", "starting_structure": "a calculated one from the Alexandria database"}, "values": {"filled_shells": {"Zn 3d": {"electrons_per_atom": 10.0, "centre_eV": -7.38, "lower_mark_eV": -7.8, "upper_mark_eV": -6.9}}, "states_at_the_fermi_level_per_eV_per_atom": 0.61, "mean_states_per_eV_per_atom_in_ranges_from_the_fermi_level": {"−1.5 to 0 eV": 0.44, "−0.3 to 0 eV": 0.58, "0 to 0.3 eV": 0.57, "0 to 1.5 eV": 0.52}, "shares_at_the_fermi_level_percent": {"Sr 4d": 46, "Zn 3d": 1, "the rest": 53}, "states_at_the_fermi_level_per_eV_per_atom_of_its_element": {"Sr 4d": 1.04, "Zn 3d": 0.007}}, "ground_state": {"method": "r²SCAN", "program": "our DFT code", "energy_above_hull_meV_per_atom": 6, "magnetic_order": "none"}, "notes_on_the_results": {"notes": ["Within 1.5 eV of the Fermi level the density of states, per eV and atom and averaged over about 0.1 eV, is highest (0.61) at the Fermi level. Within 1.5 eV of the Fermi level it is lowest (0.29) at the lower end of that range.", "The rest of the states lies in shells that aren't named, such as most elements' outer s, or in no orbital, as between the atoms. At the Fermi level it is so large that the named shells are a poor description. Most metals' empty p shells aren't projected on, so their neighbours' counts and shares take in part of that weight."]}, "run_times": {"this_property": ["Our DFT code, r²SCAN single point with density of states, 2 runs (11 atoms, 8×8×8 k-mesh, 15×15×15 k-mesh for the density of states): 45 to 53 s each on 16 vCPUs (AMD EPYC).", "Of these, the runs added for the analysis of the shells (methods run: r²SCAN) used 12 vCPU-minutes.", "Of these, the runs added for the analysis of the Fermi level (methods run: r²SCAN) used 14 vCPU-minutes.", "A calculation may also rest on runs that weren't added for it."]}}